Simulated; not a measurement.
{"formula": "Ag2ZnIn2S5", "space_group": "Cm", "property": "point defect", "of": {"defect": "Zn vacancy"}, "method": {"name": "HSE06 supercell at one k-point, with the atoms held where r²SCAN left them after a search in PBEsol, and corrected for its size", "program": "VASP 6.6.1, with our DFT code for the band gap and the permittivities, our DFT code for the search for higher spins, and pydefect 0.10.1 for the correction", "known_error": "This sort of defect wasn't checked systematically, but donors' levels deeper than 0.1 eV were 0.3 eV from measured ones on average, and anion vacancies' 0.5 eV."}, "notes": ["Charges from +2 to −2 were calculated, in a supercell of 50 atoms whose images lie 9.9 Å apart. There, at one mean-value k-point, away from Γ, VASP relaxed 26 defect structures with PBEsol, and then, with r²SCAN, the best at each charge that the defect held. A relaxation stops, often at its first step in the second functional, once it is predicted to gain under 4 meV more in the first or 8 meV in the second, and that gain is counted. One that runs out of steps may have up to 50 meV left. The size correction (after Kumagai and Oba) uses a static permittivity of 9.2 to 10.2 by axis.", "The remaining notes are on the crystal's structure and ground state.", "r²SCAN puts Cu's and Ag's filled d levels too high, so such a compound's gap is typically 0.6 to 1.1 eV too narrow, and can close."], "caution": "Some of these results are doubtful; see the notes after them.", "structure": {"cell": {"a": 20.972, "b": 3.984, "c": 5.849, "beta": 106.12}, "sites": [["Ag", "2a", 0, 0, 0], ["Ag", "2a", 0.2118, 0, 0.206], ["Zn", "2a", 0.4117, 0, 0.4127], ["In", "2a", 0.6032, 0, 0.6118], ["In", "2a", 0.8092, 0, 0.8003], ["S", "2a", 0.1066, 0, 0.8678], ["S", "2a", 0.3167, 0, 0.067], ["S", "2a", 0.5033, 0, 0.2746], ["S", "2a", 0.7061, 0, 0.4747], ["S", "2a", 0.903, 0, 0.6209]], "relaxed_in": "r²SCAN", "starting_structure": "a calculated one, made by putting other elements into a structure from the Materials Project or the Crystallography Open Database and relaxing it with the learned potential PET-OMat"}, "values": {"host_band_gap_eV": 1.24, "stable_charges": [0, -1, -2], "further_charges_may_be_stable": true, "transition_levels": [{"charges": "0/-1", "above_valence_band_eV": null, "below_conduction_band_eV": null}, {"charges": "-1/-2", "above_valence_band_eV": null, "below_conduction_band_eV": null}]}, "ground_state": {"method": "r²SCAN", "program": "our DFT code", "energy_above_hull_meV_per_atom": 21, "magnetic_order": "none"}, "notes_on_the_results": {"notes": ["VASP then ran HSE06 on three of the defect's structures and on the perfect cell, with the atoms held. Those are the states that were stable in r²SCAN or might become so. The valence-band top is the perfect cell's highest level, moved by r²SCAN's step from its k-point to the true top, and the gap of 1.2 eV is HSE06's by our DFT code.", "A carrier that is widely spread in r²SCAN isn't shown to be localised in the hybrid. In so small a cell its exchange with itself and the size correction then make its level too deep, so that isn't settled. In our tests such acceptors came out 0.15 to 0.35 eV deeper than measured.", "A hybrid can put a charge's structures and spins in another order than r²SCAN does, and tends to favour bonds between anions. So any other one that r²SCAN had relaxed was to be repeated too, if by r²SCAN's differences of energy it would come within 0.2 eV of being stable in HSE06, within 0.5 eV at a charge that HSE06 hadn't yet run, or within 0.8 eV where it has more such bonds than r²SCAN's choice. That added four runs, at a charge of +2, +1 and 0, but none of them changes the stable states.", "As the Fermi level rises through the gap, the defect's charge goes from 0 to −1, then −2. (0/−1) isn't settled, and came out 0.04 eV above the valence-band top and 1.20 eV below the conduction-band bottom. No positive state was found to be stable in the gap.", "At a charge of −2, its 4 nearest S (at first 2.28 to 2.41 Å away) move about 0.05 Å inwards. At a charge of −1, with one unpaired electron and 60% of the atoms' spin on three S and one Ag, its 4 nearest S (at first 2.28 to 2.41 Å away) move about 0.05 Å inwards. At a charge of 0, its 4 nearest S (at first 2.28 to 2.41 Å away) move about 0.05 Å inwards.", "Where a closed shell's last filled and first empty orbitals lay close in energy and were at least partly localised, our DFT code relaxed it in r²SCAN both without spin and as a triplet. For the charge of 0, where they lay 0.19 eV apart, the triplet lies 0.14 eV higher than the closed shell. So the spin at 0 is unsure in r²SCAN. Our DFT code then ran HSE06 on both spins, each held at its own structure in r²SCAN. In HSE06 the triplet at 0 is 0.05 eV higher than the closed shell. That is too near for HSE06 to settle the spin. No state with opposed spins and no net moment was sought.", "At a charge of +2 at least one starting structure didn't settle, or rearranged the whole cell, and is left out. At a charge of 0 or above, the vacancy's holes can bond the anions around it in many ways. So further starting structures brought those anions together, or moved one towards the empty site. The most promising new structures, if any, were also relaxed in r²SCAN, and count where it finds them clearly lower. A still lower one isn't ruled out.", "The study in r²SCAN has these doubts, which the hybrid hasn't tested. With the Fermi level at the conduction-band bottom, Ag on Zn's site and a distant vacancy of Ag together cost 0.7 eV less, so there this vacancy may turn into such a pair.", "Separate calculations, on this crystal or similar ones, suggest that, at a charge of +1 or −2, the vacancy may have a lower structure than this search found, in which an atom of another element has left its own site for the empty one. So the values that this is estimated to change most aren't given, and others may be off by some tenths of an eV. The other values and notes are for the structures that were found, which may persist behind a barrier that wasn't calculated."]}, "run_times": {"this_property": ["Our DFT code, r²SCAN single point (10 atoms, 40 k-points): 11 s on 4 vCPUs (Intel Xeon Platinum 8259CL).", "Our DFT code, HSE06 single point (10 atoms, 100 k-points): 4.2 min on 16 vCPUs (AMD EPYC).", "Our DFT code, r²SCAN single point with band energies (10 atoms, 100 k-points, bands at 4 k-points): 17 s on 4 vCPUs (AMD EPYC).", "Our DFT code, r²SCAN DFPT Γ-point phonons, permittivity and Born charges with their ground state (10 atoms, 160 k-points, further k-points of its own for the field's response): 12 min on 4 vCPUs (Intel Xeon Platinum 8124M).", "pydefect, finite-size charge corrections, 27 runs: 2 to 4 s each on 4 vCPUs, summing to 75 s.", "Our DFT code, r²SCAN relaxation of a supercell's atoms, to compare its spins, 2 runs (49 atoms, 1 k-point): 65 s (1 step) and 9.5 min (spin-polarised, 4 steps) on 4 vCPUs (Intel Xeon).", "Our DFT code, HSE06 single point of a supercell, to compare its spins, 2 runs (49 atoms, 1 k-point): 2.5 min and 6.0 min (spin-polarised) on 4 vCPUs (Intel Xeon).", "Its runs, timed or not, include those on the perfect crystal, and the semilocal search for the defect's structures."]}}